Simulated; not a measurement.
{"formula": "CsRb2NpBr6", "space_group": "P2_1/c", "property": "orbital make-up of the electronic states", "method": {"name": "r²SCAN+U (U = 1 eV on Np), with Löwdin's projections of the states", "program": "dft", "known_error": "We haven't tested it with a U on an f shell, and without a U another choice of orbitals often changes a share by 10 to 60% of itself, and typically moves a centre by 0.1 eV, or by 0.3 for an early metal's d and 0.7 for a metal's p."}, "notes": ["The DFT code projects the states on free atoms' orbitals, made orthogonal by Löwdin's method, and our own script averages over energy, so counts and shares are approximate.", "A shell's centre is the mean energy of the middle 80% of its filled states, over all its element's atoms, and its marks are the means around their 10% and 90% points. Its count includes its share of the bonds, so a formally empty shell has one too.", "Energies are from the valence-band top, and states are counted down to −12 eV, or −17 for Cs 5p, Rb 4p, Np 6d and Br 4p. A shell may have gaps between its marks, so its centre is a mean and needn't be a level. Weight in a distant band can pull a mark far out, and the centre too.", "The U lowers the filled states of the shell that it acts on and raises the empty ones, so these figures depend on its size.", "In reality the 5f states of Np are much changed by spin–orbit coupling and by correlation, which are left out, so their figures are only a rough guide.", "The shares of the highest filled and the lowest empty state are means over any states that are degenerate with them. Those within 0.3 eV can differ, since a flatter band nearby can outweigh that state.", "The rest of the states lies in shells that aren't named, such as most elements' outer s, or in no orbital, as between the atoms. Most metals' empty p shells aren't projected on, so their neighbours' counts and shares take in part of that weight.", "The empty d shell of Cs isn't projected on, so the other atoms' shares take in part of that weight.", "The d shell of Np is wide enough to take in part of the neighbours' states, so its weight in the filled states can be too high.", "These states are calculated without spin–orbit coupling, which would split Br 4p, Cs 5p and Rb 4p.", "The remaining notes are on the crystal's structure and ground state.", "The ground state's moments on neptunium are the spins alone, without the orbital moments that spin–orbit coupling brings. The real moments on neptunium, and their order, may be quite different, or they may vanish.", "r²SCAN+U can choose the wrong magnetic order, or give one to a crystal that really has none."], "caution": "The crystal's structure or ground state is in some doubt; see the notes after the results.", "structure": {"cell": {"a": 8.17, "b": 9.014, "c": 14.645, "beta": 127.72}, "sites": [["Cs", "2a", 0, 0, 0], ["Rb", "4e", 0.2682, 0.0782, 0.736], ["Np", "2d", 0.5, 0, 0.5], ["Br", "4e", 0.1247, 0.0837, 0.2751], ["Br", "4e", 0.2649, 0.6678, 0.0531], ["Br", "4e", 0.4432, 0.2336, 0.0928]], "relaxed_in": "r²SCAN+U (U = 1 eV on Np)", "starting_structure": "a calculated one from the Alexandria database"}, "values": {"filled_shells": {"Cs 5p": {"electrons_per_atom": 6.0, "centre_eV": -7.99, "lower_mark_eV": -8.0, "upper_mark_eV": -8.0}, "Rb 4p": {"electrons_per_atom": 6.0, "centre_eV": -10.61, "lower_mark_eV": -10.6, "upper_mark_eV": -10.6}, "Np 6d": {"electrons_per_atom": 1.7, "centre_eV": null, "lower_mark_eV": null, "upper_mark_eV": -2.5}, "Np 5f": {"electrons_per_atom": 4.2, "centre_eV": -0.31, "lower_mark_eV": -1.9, "upper_mark_eV": 0.0}, "Br 4p": {"electrons_per_atom": 5.6, "centre_eV": -2.31, "lower_mark_eV": -3.1, "upper_mark_eV": -1.7}}, "shares_within_0.3_eV_of_the_valence_band_top_percent": {"Np 5f": 88, "Br 4p": 11, "the rest": 1}, "shares_within_0.3_eV_of_the_conduction_band_bottom_percent": {"Np 5f": 96, "Br 4p": 3, "the rest": 2}, "shares_of_the_highest_filled_state_percent": {"Np 5f": 84, "Br 4p": 16, "the rest": 1}, "shares_of_the_lowest_empty_state_percent": {"Np 5f": 97, "Br 4p": 1, "the rest": 2}, "other_spins_edge_below_the_valence_band_top_eV": 1.56, "other_spins_edge_above_the_conduction_band_bottom_eV": 0.67, "top_and_bottom_have_opposite_spins": false}, "ground_state": {"method": "r²SCAN+U", "program": "dft", "energy_above_hull_meV_per_atom": 28, "magnetic_order": "ferromagnetic", "kind_of_order_is_decided_in_this_method": false}, "notes_on_the_results": {"notes": ["Part of Np 6d lies far down, among the s bands, which pull its lower mark down to −14.5 eV, and can pull its centre too, which comes out at −4.36 eV, so neither is given as a value.", "The highest energy at which Cs 5p holds most of the states is −7.95 eV, and the next band begins 4.35 eV above that. The highest energy at which Rb 4p holds most of the states is −10.55 eV, and the next band begins 2.50 eV above that.", "The remaining notes are on the crystal's structure and ground state.", "The magnetic order is undecided, since the lowest states are too close to rank with confidence. The spins lie 8.2 Å or more apart and hardly couple, so they would be paramagnetic at all but the lowest temperatures.", "The electrons with a U may settle in several states, and this is the lowest that a search found in this cell."]}, "run_times": {"this_property": ["r²SCAN+U single point with density of states (20 atoms, 3×3×3 k-mesh, 210-point k-mesh for the density of states, spin-polarised): 5.7 min on 16 vCPUs (Intel Xeon)."]}}